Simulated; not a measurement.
{"series": "Ir(EtCp)(cod)* + O* → Ir(cyclo[CCH2CH2CHCHCH2CH2CH])(EtCp)* + OH* (EtCp is ethylcyclopentadienyl, C7H9) (cod is 1,5-cyclooctadiene, C8H12) on Ir(211)", "what_changes": "the layer that covers the face", "about": "These values are gathered from the members' own records, and the series may have further members that aren't given here. A pair of members is compared in the methods that have both. The methods disagree on it if two put it in opposite orders, each by more than any stated margin, and it's otherwise too close to tell if one is within that margin. Signs are counted likewise. A percentage is null where the mean size is within the margin. Agreement between methods doesn't show that they're right.", "quantities": [{"quantity": "the top above the reactants, in eV", "methods_and_checks": ["Plane-wave PAW DFT. rev-vdW-DF2 made the structures and vibrations, from starts that learned potentials proposed, and r²SCAN+rVV10, optB88-vdW and RPBE are single points on those structures. optB88-vdW is close kin to rev-vdW-DF2, so their agreement shows little. RPBE has no dispersion, so it binds large fragments too weakly, to the slab and to each other. A star marks what is adsorbed. Energies are electronic, with no zero-point energy unless they say so. PET-MAD ran with D3 dispersion. A covered cell keeps its whole layer, and no barrier to getting through that is counted. Against 15 barriers of small molecules on Ru, Rh, Ir and NiAl, derived from measurements (three are those of functionals that match molecular beams, one of them RPBE), the mean absolute error was 0.41 eV (46% of the mean size) in rev-vdW-DF2, 0.50 (55%) in r²SCAN+rVV10, 0.35 (39%) in optB88-vdW and 0.16 (18%) in RPBE. On average rev-vdW-DF2 put the 7 from the gas 0.56 eV (77%) too low, the 5 splittings on the surface 0.29 eV (31%) too low and the 3 recombinations 0.28 eV (22%) too high. In rev-vdW-DF2, 29 differences between them of over 0.2 eV (0.87 on average) were 58% off, and 86% had the right sign. So rev-vdW-DF2 missed our pass mark (0.2 eV and 25%, with differences under 50% off and 85% right in sign). RPBE met it. Trends between faces are barely tested. No measured case had a halogen, a precursor or a large ligand, or was on Mo or a silicide. That check is of clean faces. Among spectators only two values were checked, water's binding among O on Ru and CO's barrier to burning among O on Rh (with 0.44 of a layer, against the measured 0.5), and the mean absolute error was 0.18 eV (20% of the mean size) in rev-vdW-DF2, 0.33 (37%) in r²SCAN+rVV10, 0.18 (21%) in optB88-vdW and 0.27 (30%) in RPBE. These are too few for a pass."], "members": [{"member": "none", "rev-vdW-DF2": 1.01, "r²SCAN+rVV10": 1.06, "optB88-vdW": 1.12, "RPBE": 1.24}, {"member": "O*, 14 in the cell, or 7.7 a nm²", "note": "Its own record lists doubts.", "rev-vdW-DF2": 1.47, "r²SCAN+rVV10": 1.47, "optB88-vdW": 1.56, "RPBE": 1.67}], "agreement": {"margin": 0.05, "all methods but RPBE": {"on_each_member's_sign": {"agree": 2, "disagree": 0}, "on_each_pair's_order": {"agree": 1, "disagree": 0}}, "all methods": {"on_each_member's_sign": {"agree": 2, "disagree": 0}, "on_each_pair's_order": {"agree": 1, "disagree": 0}}, "r²SCAN+rVV10 against rev-vdW-DF2": {"on_each_member's_sign": {"agree": 2, "disagree": 0}, "on_each_pair's_order": {"agree": 1, "disagree": 0}, "mean_difference": 0.025, "mean_absolute_difference_as_percent_of_the_mean_size": 2.0, "mean_absolute_difference_in_changes_between_members_as_percent_of_their_mean_size": 10.9}, "optB88-vdW against rev-vdW-DF2": {"on_each_member's_sign": {"agree": 2, "disagree": 0}, "on_each_pair's_order": {"agree": 1, "disagree": 0}, "mean_difference": 0.1, "mean_absolute_difference_as_percent_of_the_mean_size": 8.1, "mean_absolute_difference_in_changes_between_members_as_percent_of_their_mean_size": 4.3}, "RPBE against rev-vdW-DF2": {"on_each_member's_sign": {"agree": 2, "disagree": 0}, "on_each_pair's_order": {"agree": 1, "disagree": 0}, "mean_difference": 0.215, "mean_absolute_difference_as_percent_of_the_mean_size": 17.3, "mean_absolute_difference_in_changes_between_members_as_percent_of_their_mean_size": 6.5}}}]}